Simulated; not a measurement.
{"step": "acac* + NH3* → Hacac* + NH2*", "abbreviations": {"Hacac": "acetylacetone (enol), C5H8O2", "acac": "acetylacetonate, C5H7O2"}, "face": "Mo(111)", "about": "Part of a network of reactions for the thermal atomic layer deposition of Mo on itself. The slab was cut from the crystal at rev-vdW-DF2's lattice (a = 3.149 Å), and is 9.7 Å thick, with its lowest 50% of atoms held. In rev-vdW-DF2 its surface energy is 8% above that of the lowest face that was tried, (110). In rev-vdW-DF2's tests of this slab with Cl, CO and an adatom, a finer k-mesh than the energies' moved an energy of adsorption by up to 0.03 eV (1.5%), a wider cell (where the site was the same) by 0.010 eV (0.6%), and more held layers by 0.06 eV (3.7%), where the percentages are of those energies' mean size.", "method": "Plane-wave PAW DFT in our DFT code. rev-vdW-DF2 made the structures and vibrations, from starts that learned potentials proposed, and r²SCAN+rVV10, optB88-vdW and RPBE are single points on those structures. optB88-vdW is close kin to rev-vdW-DF2, so their agreement shows little, and RPBE has no dispersion, so it binds large fragments too weakly. A star marks what is adsorbed. Each fragment is alone in its cell on a clean face, where a film that grows is crowded and rough. Energies are electronic, with no zero-point energy unless they say so. The slab is Mo84, with its lowest 42 atoms held, in a cell of 1.20 nm² by 27.5 Å, with a dipole correction. Its k-mesh is 2×2 shifted for structures and 3×3 shifted for energies, which are extrapolated from a Gaussian smearing of 0.2 eV. Each energy had a search for lower electronic states. rev-vdW-DF2's also tested for a magnet, and the other methods have spin only where it found one. Wavenumbers are with the slab held still, so by the reduced mass the stretch of a bond to one of its atoms is too low, by up to about half where that atom is much the lighter. Reactants and products are each at their lowest found, and apart, from runs that aren't among those timed here. Atoms count as bonded within 1.22 times the sum of their covalent radii plus 0.1 Å, and hollows of different stacking aren't told apart.", "search": "The learned potential PET-MAD began 18 scans and 40 guesses with the bonds half made, and refined the lowest, which it also tried at 24 other places. Another learned potential climbed from 32 copies of the lowest tops. DFT tried 3 of the lowest paths, and a lower one may exist. Moves between sites and conformers are taken to be faster than the step. One calculator jumped between all these structures, which is the likely cause of any warning on its trajectory's energy.", "known_errors": ["Against 15 barriers of small molecules on Ru, Rh, Ir and NiAl, derived from measurements (three are those of functionals that match molecular beams, one of them RPBE), the mean absolute error was 0.41 eV (46% of the mean size) in rev-vdW-DF2, 0.50 (55%) in r²SCAN+rVV10, 0.35 (39%) in optB88-vdW and 0.16 (18%) in RPBE. On average rev-vdW-DF2 put the 7 from the gas 0.56 eV (77%) too low, the 5 splittings on the surface 0.29 eV (31%) too low and the 3 recombinations 0.28 eV (22%) too high. In rev-vdW-DF2, 29 differences between them of over 0.2 eV (0.87 on average) were 58% off, and 86% had the right sign. So rev-vdW-DF2 missed our pass mark (0.2 eV and 25%, with differences under 50% off and 85% right in sign). RPBE met it. Trends between faces are barely tested. No measured case had a halogen, a precursor or a large ligand, or was on Mo or a silicide.", "A random 162 steps were searched again on PET-MAD alone, about three times as hard and from another seed. In rev-vdW-DF2 its top was over 0.1 eV lower (about 14% of a typical barrier) in 24, and that much higher in 11. Only 10 of the lower ones were converged saddles that lead to the products, and those were at most 0.5 eV lower.", "As a test of the program alone, VASP made r²SCAN+rVV10 single points on the same structures for 1099 steps of smaller fragments without spin. Its barriers differed from our DFT code's by a mean 0.004 eV (0.6% of their mean size), and by at most 0.03."], "outcome": "The top is a saddle that was converged on DFT's forces, with a negative curvature along its mode. DFT relaxations from its two sides gave the structures before and after it. Those could stop at 0.05 eV/Å, so either may be a shelf and no true minimum.", "top_above_the_reactants_eV": {"rev-vdW-DF2": 1.11, "r²SCAN+rVV10": 1.13, "optB88-vdW": 1.09, "RPBE": 1.21, "range": "0.12 eV, 11% of their mean size (0.04 eV without RPBE)"}, "reaction_energy_eV": {"rev-vdW-DF2": 0.4, "r²SCAN+rVV10": 0.37, "optB88-vdW": 0.4, "RPBE": 0.52, "range": "0.15 eV, 36% of their mean size (0.03 eV without RPBE)", "signs": "agree"}, "rates": {"about": "By transition-state theory, at kT/h over the highest in free energy of the top and the two sides, with no tunnelling, diffusion or count of equivalent paths. Where two fragments meet, a constant is per site, and is to be multiplied by both coverages. The adsorbate's atoms vibrate harmonically on a rigid slab, with imaginary modes and those under 50 cm⁻¹ raised to that, which understates the entropy of what is loosely bound.", "°C": [200, 300, 400], "forward": {"rev-vdW-DF2_zero_point_change_to_the_top_eV": -0.14, "rev-vdW-DF2_prefactor_over_the_top_at_300_°C_per_s": "5.0e+11", "log10_rate_constant_per_s": {"rev-vdW-DF2": [1.3, 3.1, 4.4], "r²SCAN+rVV10": [1.2, 3.0, 4.3], "optB88-vdW": [1.5, 3.3, 4.5], "RPBE": [0.3, 2.3, 3.7], "range": [1.2, 1.0, 0.8], "range_without_RPBE": [0.3, 0.3, 0.2]}}, "backward": {"rev-vdW-DF2_zero_point_change_to_the_top_eV": -0.09, "rev-vdW-DF2_prefactor_over_the_top_at_300_°C_per_s": "6.5e+12", "log10_rate_constant_per_s": {"rev-vdW-DF2": [6.1, 7.3, 8.2], "r²SCAN+rVV10": [5.7, 6.9, 7.8], "optB88-vdW": [6.3, 7.5, 8.3], "RPBE": [6.4, 7.6, 8.4], "range": [0.7, 0.7, 0.6], "range_without_RPBE": [0.6, 0.6, 0.5]}}}, "in_rev-vdW-DF2": {"apart": {"acac*": "C to 2 Mo (×2); O to 2 Mo (×2); C to 1 Mo", "NH3*": "N to 1 Mo", "Hacac*": "C to 2 Mo (×2); O to 1 Mo (×2); C to 1 Mo", "NH2*": "N to 2 Mo"}, "along_the_path": {"before": {"eV_against_the_top_on_the_structures_mesh": -0.7, "parting_N15–H16_Å": 1.03, "forming_O6–H16_Å": 3.5, "bonded": "O to 1 Mo (×2); C to 1 Mo; C to 2 Mo; N to 1 Mo"}, "top": {"eV_against_the_top_on_the_structures_mesh": 0.0, "parting_N15–H16_Å": 1.43, "forming_O6–H16_Å": 1.17, "bonded": "O to 1 Mo (×2); C to 1 Mo; C to 2 Mo; N to 2 Mo"}, "after": {"eV_against_the_top_on_the_structures_mesh": -0.71, "parting_N15–H16_Å": 2.75, "forming_O6–H16_Å": 1.0, "bonded": "C to 1 Mo; O to 1 Mo (×2); C to 2 Mo (×2); N to 2 Mo"}}, "at_the_top": {"bonds_to_the_slab_Å": {"O6–Mo(s)": [2.24], "C7–Mo(s)": [2.47], "C9–Mo(s)": [2.4, 2.47], "O14–Mo(s)": [1.93], "N15–Mo(s)": [2.25, 2.5]}, "own_bonds_Å": {"C1–C5": 1.51, "C5–O6": 1.37, "C5–C7": 1.4, "C7–C9": 1.48, "C9–C10": 1.53, "C9–O14": 1.42, "O6–H16": 1.17}, "bader_charge_e": -1.5, "bader_charges_e": {"C1": 0.03, "C5": 0.49, "O6": -1.17, "C7": -0.16, "C9": 0.25, "C10": -0.01, "O14": -1.01, "N15": -1.22}, "work_function_eV": {"clean": 4.27, "with_it": 3.72}, "d_band_centre_of_the_bonded_atoms_when_clean_eV": -0.13, "largest_move_of_a_slab_atom_Å": 0.16, "wavenumbers_cm-1": "1112i 70 94 108 138 170 187 196 204 234 248 263 340 352 383 388 436 493 524 574 605 651 679 726 755 796 849 932 976 999 1013 1033 1149 1165 1208 1292 1310 1352 1407 1413 1418 1435 1480 1482 1592 2845 2902 2903 2915 2954 2967 3014 3300 3401", "structure_Å": "C1 0.00 0.00 2.92; H2 0.10 -0.35 3.96; H3 -0.49 0.98 2.92; H4 1.01 0.12 2.50; C5 -0.79 -1.02 2.14; O6 -0.04 -2.13 1.86; C7 -2.18 -0.89 2.03; H8 -2.56 0.00 2.55; C9 -3.23 -1.88 1.71; C10 -4.57 -1.55 2.36; H11 -4.84 -0.49 2.20; H12 -4.53 -1.72 3.45; H13 -5.37 -2.21 1.97; O14 -2.85 -3.22 2.02; N15 -0.16 -4.65 1.53; H16 -0.36 -3.26 1.78; H17 0.74 -4.75 2.02; H18 -0.89 -5.08 2.10; Mo(s) 1.29 -2.13 0.05; Mo(s) -1.98 0.60 0.07; Mo(s) -3.70 -1.33 -0.65; Mo(s) -2.95 -3.68 0.15; Mo(s) -0.41 -4.21 -0.66; Mo(s) 0.45 -6.58 0.06"}}, "run_times": ["a search for a fragment's poses with the learned potential PET-MAD (98 atoms): 858 s on 16 vCPUs (AMD EPYC).", "a search for a step's saddles with the learned potential PET-MAD (102 atoms): 852 s on 16 vCPUs (AMD EPYC).", "rev-vdW-DF2 search for a saddle and its ends in our DFT code, with the learned potential PET-MAD choosing the steps, 2 runs (102 atoms): 1,245 to 19,365 s each on 16 vCPUs (AMD EPYC, Intel Xeon).", "rev-vdW-DF2 relaxation of a slab in our DFT code (84 atoms): 71 s on 16 vCPUs (Intel Xeon).", "rev-vdW-DF2 single point on a slab in our DFT code, with a search for lower electronic states, 3 runs (84 to 102 atoms): 73 to 1,007 s each on 16 vCPUs (AMD EPYC, Intel Xeon).", "r²SCAN+rVV10 single point on a slab in our DFT code, with a search for lower electronic states, 2 runs (84 to 102 atoms): 220 to 354 s each on 16 vCPUs (AMD EPYC).", "optB88-vdW single point on a slab in our DFT code, with a search for lower electronic states, 2 runs (84 to 102 atoms): 70 to 143 s each on 16 vCPUs (AMD EPYC).", "RPBE single point on a slab in our DFT code, with a search for lower electronic states, 2 runs (84 to 102 atoms): 80 to 127 s each on 16 vCPUs (AMD EPYC).", "searches for saddles and their ends with a learned potential, and not DFT (102 atoms): 19 s on one shared H100.", "rev-vdW-DF2 force constants of an adsorbate by finite differences in our DFT code, 3 runs (102 atoms): 1,259 to 3,056 s each on 16 vCPUs (AMD EPYC, Intel Xeon)."]}